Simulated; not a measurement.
{"formula": "Y2IrPdSi4", "space_group": "Amm2", "property": "Mössbauer parameters", "of": {"nucleus": "193Ir"}, "method": {"name": "r²SCAN", "program": "dft", "known_error": "These runs use's own PAW data, which differ from the ground state's."}, "notes": ["Spin–orbit coupling is left out, which can move the gradients at and beside Ir. In our tests it moved some heavy elements' by next to nothing, and Bi's in Bi₂Se₃ by over half."], "values": {"sites": {"Ir": {"isomer_shift_mm_per_s": 0.98, "quadrupole_splitting_mm_per_s": -0.53, "Vzz_1e21_V_per_m2": -3.39, "asymmetry": 0.32, "Vzz_axis": "along a"}}}, "structure": {"cell": {"a": 4.156, "b": 4.124, "c": 16.744}, "sites": [["Y", "2a", 0, 0, 0], ["Y", "2b", 0.5, 0, 0.2092], ["Ir", "2a", 0, 0, 0.7837], ["Pd", "2b", 0.5, 0, 0.4317], ["Si", "2a", 0, 0, 0.3554], ["Si", "2a", 0, 0, 0.6443], ["Si", "2b", 0.5, 0, 0.5724], ["Si", "2b", 0.5, 0, 0.8537]], "relaxed_in": "r²SCAN", "starting_structure": "a calculated one from the Open Quantum Materials Database"}, "ground_state": {"method": "r²SCAN", "program": "dft", "energy_above_hull_meV_per_atom": 43, "magnetic_order": "none"}, "notes_on_the_results": {"notes": ["The parameters are for atoms at rest. Velocities are for the γ ray of 73 keV. The splitting has the sign of eQVzz, for the ground level's tabulated quadrupole moment Q of +751 mb (Stone, IAEA, INDC(NDS)-0833, 2021).", "By Löwdin's projections in the DFT code, Ir's d orbitals hold 8.16 electrons, and dxy + dx²−y² − (dxz + dyz)/2 − dz² is −0.01, with z along the axis of Vzz. These counts move charge from anions to cations, so they compare only between sites with like neighbours, and to about 0.03 electron. A positive imbalance makes Vzz more positive, but uneven p orbitals, which aren't counted, often outweigh it.", "The isomer shift is against Ir metal, from the density at the nucleus by a straight line that is fitted to the measured shifts of 7 sites. So few sites make the known error itself unsure, and five of them are complex ions, which we calculated in salts of our own choice."]}, "run_times": {"this_property": ["r²SCAN single point with electric field gradients (8 atoms, 2,750 k-points): 3.9 min on 4 vCPUs (Intel Xeon).", "r²SCAN single point with electric field gradients on a coarser k-mesh as a check (8 atoms, 1,296 k-points): 38 s on 4 vCPUs (Intel Xeon).", "r²SCAN single point (8 atoms, 576 k-points): 35 s on 4 vCPUs (AMD EPYC).", "Together these used 20 vCPU-minutes."]}}